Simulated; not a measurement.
{"material": "amorphous Sc₀.₈Ba₀.₂O₁.₄ on InSb", "family": "amorphous insulators on silicon, germanium and other cubic channels", "design": {"channel": "InSb", "host": "Sc", "guest": "Ba", "share": 0.2, "nitrogen": 0}, "what": "one periodic stack of amorphous Sc₀.₈Ba₀.₂O₁.₄ and InSb(001), with two interfaces", "formula": "Ba15In48Sc60O117Sb40", "method": "A stack is periodic, with two abrupt interfaces on InSb(001), and has no native oxide, interlayer, hydrogen or fixed charge. Both of the channel's faces end in In. The insulator has just enough extra anions to take the electrons of the faces' cut bonds. The insulator was melted and quenched between the faces by the learned potential PET-MAD, with every mass set to 25 u, under restraints that keep the channel whole, its back bonds free of anions, the anions apart and the film unpolarised. Then r²SCAN relaxed it for up to about eight steps at one k-point, with the channel's inner planes held, and lined up the two sides by the potentials at their atoms. The insulator's edges are medians over 6 cells of the glass alone, which PET-MAD quenched and r²SCAN relaxed. They are from PBE0 with 1/ε∞ of exact exchange, in one snapshot of PET-MAD's zero-point and 300 K vibrations. The channel's edges are HSE06's at r²SCAN's lattice, with the valence edge raised as spin–orbit coupling raises r²SCAN's. The code is our DFT code, but for the channel's lattice and spin–orbit shift and the glass's ε∞, which are VASP's.", "check_against_measurements": {"summary": "This method failed its check, against internal photoemission from one group on 12 channels and photoemission from seven groups on silicon. Between channels, a change in the insulator's conduction edge over the channel's valence edge was 0.68 eV off (root mean square), where 0.5 was allowed and predicting no change gives 0.70. A change of insulator was 0.69 eV off for electrons, against 0.64, and 0.87 for holes, against 0.92. Without silica, both were about twice as far off as predicting no change. Against internal photoemission, the conduction edges of insulators other than silica lay 0.5 eV too low on silicon, on average, and 0.5 eV too high on germanium. Barriers for holes were 0.7 eV too high on average, and Al₂O₃'s and HfO₂'s on silicon 0.9 to 2.3 eV too high. Nine of the alloy channels weren't compared, SiGe among them. The channel's gap, which the barrier for electrons subtracts, is unchecked, as are the density, the permittivity and the bonds.", "properties": {}}, "caveats": ["The potential feels no long-range field, and it sets where the ions near the interface end up, and so the interface's dipole. Melting eight pairs again in r²SCAN moved their mean barriers by up to 0.7 eV, and the standard errors leave that out.", "A stack has a gap if r²SCAN gives it over 0.3 eV at its one k-point. The others are averaged in, and the mean is unsound if they are the majority.", "By our own rule, a cell is partly crystallised if its cations' strongest Bragg peak is over half a perfect crystal's. Glassy ones have 0.15 to 0.4 of it, and some lie between.", "The hybrid's gaps of these glasses can miss those of real films by about 2 eV either way. Silica's is 9.9 eV against a measured 8.9 (Afanas'ev and Stesmans, 2000)."], "caution": "Some of these results are doubtful; see the notes after them.", "this_stack": {"electron_barrier_ev": 3.449, "hole_barrier_ev": 2.14, "r2scan_gap_at_one_k_point_ev": 1.012}, "mean_of_all_stacks": {"electron_barrier_ev": 3.258, "hole_barrier_ev": 2.333, "percent_with_a_gap": 80.0}, "partly_crystallised": false, "strongest_bragg_peak_of_the_cations": 0.117, "mean_atom_of_the_channel_faces": {"bonds_to_insulator_anions": 2.062, "bonds_to_insulator_cations": 0.25, "bonds_along_the_face": 0.0, "share_with_under_four_bonds": 0.062}, "largest_force_left_ev_angstrom": 0.067, "quench_ps": 13.8, "structure_from_learned_potential": {"lattice_angstrom": [[13.113, 0.0, 0.0], [0.0, 13.113, 0.0], [0.0, 0.0, 37.896]], "sites_fractional": [["In", 0.9963, 0.9881, 0.4406], ["In", 0.2042, 0.2171, 0.437], ["In", 0.9709, 0.4763, 0.4282], ["In", 0.2578, 0.7827, 0.421], ["In", 0.4704, 0.9567, 0.4323], ["In", 0.7625, 0.2688, 0.432], ["In", 0.5511, 0.5732, 0.4212], ["In", 0.764, 0.7794, 0.439], ["Sb", 0.1235, 0.3698, 0.3908], ["Sb", 0.3705, 0.125, 0.3974], ["Sb", 0.1149, 0.8955, 0.3856], ["Sb", 0.3717, 0.6307, 0.3867], ["Sb", 0.6232, 0.3861, 0.3917], ["Sb", 0.876, 0.1231, 0.3928], ["Sb", 0.6293, 0.8788, 0.3888], ["Sb", 0.8712, 0.6365, 0.3927], ["In", 0.9956, 0.2443, 0.347], ["In", 0.2552, 0.0085, 0.346], ["In", 0.9999, 0.7518, 0.3468], ["In", 0.2477, 0.4961, 0.346], ["In", 0.4963, 0.2502, 0.3487], ["In", 0.7536, 0.0066, 0.3467], ["In", 0.5054, 0.7545, 0.3451], ["In", 0.7547, 0.5052, 0.3467], ["Sb", 0.125, 0.125, 0.3028], ["Sb", 0.375, 0.375, 0.3028], ["Sb", 0.125, 0.625, 0.3028], ["Sb", 0.375, 0.875, 0.3028], ["Sb", 0.625, 0.125, 0.3028], ["Sb", 0.875, 0.375, 0.3028], ["Sb", 0.625, 0.625, 0.3028], ["Sb", 0.875, 0.875, 0.3028], ["In", 0.0, 0.0, 0.2595], ["In", 0.25, 0.25, 0.2595], ["In", 0.0, 0.5, 0.2595], ["In", 0.25, 0.75, 0.2595], ["In", 0.5, 0.0, 0.2595], ["In", 0.75, 0.25, 0.2595], ["In", 0.5, 0.5, 0.2595], ["In", 0.75, 0.75, 0.2595], ["Sb", 0.125, 0.375, 0.2163], ["Sb", 0.375, 0.125, 0.2163], ["Sb", 0.125, 0.875, 0.2163], ["Sb", 0.375, 0.625, 0.2163], ["Sb", 0.625, 0.375, 0.2163], ["Sb", 0.875, 0.125, 0.2163], ["Sb", 0.625, 0.875, 0.2163], ["Sb", 0.875, 0.625, 0.2163], ["In", 0.0, 0.25, 0.173], ["In", 0.25, 0.0, 0.173], ["In", 0.0, 0.75, 0.173], ["In", 0.25, 0.5, 0.173], ["In", 0.5, 0.25, 0.173], ["In", 0.75, 0.0, 0.173], ["In", 0.5, 0.75, 0.173], ["In", 0.75, 0.5, 0.173], ["Sb", 0.125, 0.125, 0.1298], ["Sb", 0.375, 0.375, 0.1298], ["Sb", 0.125, 0.625, 0.1298], ["Sb", 0.375, 0.875, 0.1298], ["Sb", 0.625, 0.125, 0.1298], ["Sb", 0.875, 0.375, 0.1298], ["Sb", 0.625, 0.625, 0.1298], ["Sb", 0.875, 0.875, 0.1298], ["In", 0.0058, 0.9956, 0.0884], ["In", 0.2526, 0.2464, 0.084], ["In", 0.0083, 0.4944, 0.0843], ["In", 0.2535, 0.747, 0.0865], ["In", 0.4937, 0.0043, 0.084], ["In", 0.7551, 0.2445, 0.0883], ["In", 0.503, 0.4957, 0.0883], ["In", 0.7558, 0.7441, 0.0871], ["Sb", 0.1374, 0.3751, 0.0372], ["Sb", 0.3729, 0.1261, 0.0355], ["Sb", 0.1312, 0.8782, 0.0439], ["Sb", 0.3801, 0.6163, 0.0447], ["Sb", 0.6298, 0.3689, 0.0465], ["Sb", 0.8796, 0.1188, 0.0464], ["Sb", 0.6233, 0.8622, 0.0447], ["Sb", 0.8849, 0.6277, 0.0418], ["In", 0.026, 0.215, 0.0042], ["In", 0.2307, 0.0004, 0.9924], ["In", 0.9795, 0.7896, 0.0021], ["In", 0.2864, 0.4887, 0.994], ["In", 0.4911, 0.2845, 0.9988], ["In", 0.7687, 0.9746, 0.008], ["In", 0.5487, 0.6926, 0.0063], ["In", 0.7491, 0.4989, 0.0057], ["O", 0.6798, 0.4851, 0.6836], ["Sc", 0.3524, 0.9458, 0.9045], ["O", 0.977, 0.8607, 0.6389], ["Sc", 0.8135, 0.1994, 0.5133], ["O", 0.9069, 0.5478, 0.8122], ["O", 0.7636, 0.1693, 0.6817], ["O", 0.9746, 0.1239, 0.5513], ["Sc", 0.8401, 0.2594, 0.6448], ["O", 0.9368, 0.2948, 0.7771], ["Ba", 0.508, 0.5689, 0.5602], ["O", 0.7386, 0.7416, 0.8167], ["Sc", 0.8797, 0.4535, 0.8576], ["O", 0.8539, 0.4637, 0.5569], ["O", 0.1691, 0.4924, 0.876], ["O", 0.2847, 0.768, 0.7225], ["Ba", 0.1062, 0.5378, 0.8117], ["Sc", 0.754, 0.8134, 0.6852], ["O", 0.9657, 0.2301, 0.9536], ["O", 0.9659, 0.7493, 0.5187], ["O", 0.1466, 0.6472, 0.5253], ["O", 0.2645, 0.9041, 0.8658], ["Sc", 0.0523, 0.6716, 0.4857], ["O", 0.3693, 0.8508, 0.4524], ["O", 0.3767, 0.0901, 0.8896], ["O", 0.5977, 0.441, 0.9167], ["Sc", 0.2439, 0.7627, 0.6726], ["O", 0.4862, 0.7271, 0.5223], ["O", 0.6223, 0.0724, 0.8868], ["O", 0.9071, 0.1502, 0.6169], ["Sc", 0.9322, 0.5053, 0.599], ["Sc", 0.056, 0.5137, 0.7134], ["O", 0.7454, 0.7678, 0.633], ["Sc", 0.6102, 0.573, 0.7253], ["O", 0.746, 0.3211, 0.7534], ["Sc", 0.8739, 0.8771, 0.5076], ["Sc", 0.2414, 0.7647, 0.8479], ["O", 0.3053, 0.6366, 0.6485], ["Sc", 0.6656, 0.2388, 0.7187], ["O", 0.2146, 0.4114, 0.6337], ["Sc", 0.1249, 0.8668, 0.6161], ["Ba", 0.2469, 0.0937, 0.6309], ["O", 0.2379, 0.9249, 0.9434], ["O", 0.9086, 0.5056, 0.7306], ["O", 0.5243, 0.2747, 0.8644], ["Ba", 0.0166, 0.2037, 0.7228], ["O", 0.5202, 0.7029, 0.828], ["Sc", 0.5823, 0.3417, 0.6383], ["O", 0.716, 0.1682, 0.4723], ["Sc", 0.5206, 0.2358, 0.5659], ["O", 0.0816, 0.1261, 0.4512], ["Sc", 0.0227, 0.2356, 0.8173], ["O", 0.5907, 0.6896, 0.7589], ["O", 0.1822, 0.279, 0.9176], ["O", 0.9317, 0.6895, 0.5983], ["Sc", 0.8573, 0.8264, 0.6037], ["O", 0.9715, 0.9206, 0.8249], ["Sc", 0.1528, 0.7563, 0.7481], ["Sc", 0.7389, 0.3545, 0.5677], ["O", 0.7699, 0.4029, 0.8912], ["Sc", 0.0814, 0.3643, 0.655], ["O", 0.8383, 0.883, 0.7279], ["Sc", 0.8422, 0.0613, 0.5711], ["Sc", 0.6313, 0.3816, 0.8678], ["Ba", 0.6405, 0.0517, 0.6371], ["Ba", 0.6028, 0.8788, 0.84], ["O", 0.1303, 0.7124, 0.6189], ["O", 0.8994, 0.735, 0.6892], ["O", 0.0027, 0.3809, 0.8375], ["O", 0.7573, 0.34, 0.5141], ["O", 0.8487, 0.552, 0.6438], ["O", 0.7223, 0.8149, 0.9121], ["Sc", 0.4821, 0.5958, 0.8623], ["O", 0.9718, 0.3886, 0.9037], ["O", 0.4835, 0.6998, 0.9573], ["Sc", 0.0581, 0.1565, 0.5025], ["O", 0.0492, 0.875, 0.7496], ["Sc", 0.2543, 0.2023, 0.5369], ["Sc", 0.11, 0.3556, 0.8778], ["O", 0.9169, 0.3401, 0.6796], ["O", 0.9744, 0.3545, 0.6111], ["O", 0.334, 0.6495, 0.8571], ["O", 0.952, 0.2744, 0.5034], ["O", 0.3095, 0.5105, 0.58], ["Sc", 0.9855, 0.9891, 0.7797], ["Ba", 0.3805, 0.3086, 0.9135], ["O", 0.6147, 0.683, 0.4511], ["Sc", 0.7338, 0.528, 0.92], ["Sc", 0.86, 0.3233, 0.9294], ["O", 0.7332, 0.807, 0.4951], ["Sc", 0.7016, 0.6204, 0.6474], ["O", 0.52, 0.482, 0.7607], ["O", 0.7605, 0.2102, 0.9133], ["O", 0.1766, 0.0749, 0.5328], ["O", 0.0031, 0.5187, 0.4821], ["O", 0.82, 0.4518, 0.9591], ["Sc", 0.1123, 0.8332, 0.9222], ["Sc", 0.6247, 0.4008, 0.7849], ["O", 0.468, 0.5719, 0.7016], ["Sc", 0.5775, 0.1364, 0.7846], ["O", 0.0617, 0.5412, 0.6597], ["O", 0.2441, 0.8991, 0.6456], ["O", 0.8954, 0.1582, 0.8366], ["O", 0.5599, 0.2854, 0.6858], ["O", 0.532, 0.2056, 0.9549], ["Sc", 0.2599, 0.5838, 0.9008], ["Ba", 0.2337, 0.085, 0.8346], ["O", 0.72, 0.0145, 0.9581], ["O", 0.3667, 0.2603, 0.569], ["O", 0.7755, 0.0305, 0.5229], ["O", 0.5579, 0.9435, 0.4787], ["O", 0.6879, 0.6831, 0.6954], ["Sc", 0.1915, 0.5631, 0.6191], ["O", 0.6884, 0.9494, 0.687], ["O", 0.2173, 0.5477, 0.9509], ["O", 0.1993, 0.7404, 0.799], ["Sc", 0.8286, 0.4641, 0.6868], ["O", 0.9497, 0.0207, 0.6903], ["O", 0.4855, 0.0572, 0.8159], ["O", 0.5665, 0.6067, 0.6227], ["O", 0.856, 0.5808, 0.8933], ["Ba", 0.8808, 0.7452, 0.8591], ["O", 0.7347, 0.3481, 0.624], ["O", 0.7657, 0.2012, 0.5647], ["O", 0.0731, 0.544, 0.5821], ["O", 0.4831, 0.8672, 0.8987], ["Sc", 0.5019, 0.1254, 0.8624], ["O", 0.0547, 0.7445, 0.9579], ["O", 0.8698, 0.8819, 0.9801], ["Sc", 0.8119, 0.2022, 0.7879], ["O", 0.8922, 0.8698, 0.4534], ["Ba", 0.8474, 0.6935, 0.758], ["Sc", 0.0327, 0.22, 0.5938], ["O", 0.1326, 0.8474, 0.5632], ["O", 0.6893, 0.1548, 0.8191], ["O", 0.0802, 0.0894, 0.8851], ["Sc", 0.9664, 0.0052, 0.8674], ["Sc", 0.3318, 0.3818, 0.6037], ["O", 0.1667, 0.7353, 0.4614], ["O", 0.5867, 0.3759, 0.5699], ["O", 0.6413, 0.5823, 0.9768], ["Sc", 0.579, 0.7883, 0.4894], ["O", 0.587, 0.6333, 0.9006], ["Ba", 0.4041, 0.6705, 0.7648], ["O", 0.8116, 0.9768, 0.6158], ["O", 0.0992, 0.7614, 0.6895], ["O", 0.7175, 0.5262, 0.7684], ["Sc", 0.0934, 0.1677, 0.9294], ["Ba", 0.289, 0.7907, 0.5136], ["O", 0.5794, 0.494, 0.8348], ["Sc", 0.0558, 0.7022, 0.564], ["Ba", 0.0195, 0.5537, 0.9402], ["Sc", 0.6398, 0.636, 0.8038], ["O", 0.9757, 0.8893, 0.9056], ["O", 0.5471, 0.271, 0.764], ["O", 0.2034, 0.2573, 0.4913], ["Sc", 0.8178, 0.9175, 0.9284], ["O", 0.4429, 0.4202, 0.6382], ["O", 0.5499, 0.1225, 0.5344], ["Sc", 0.8845, 0.4131, 0.5029], ["O", 0.1157, 0.3782, 0.7076], ["O", 0.874, 0.0867, 0.7602], ["O", 0.4012, 0.518, 0.9044], ["Sc", 0.9784, 0.8655, 0.7023], ["O", 0.8214, 0.0056, 0.8838], ["O", 0.0003, 0.9932, 0.4979], ["Sc", 0.9502, 0.0189, 0.6389], ["O", 0.9126, 0.9135, 0.5608], ["O", 0.0774, 0.1076, 0.7879], ["O", 0.1559, 0.7182, 0.8901], ["O", 0.1523, 0.2716, 0.5648], ["Sc", 0.0591, 0.9801, 0.5491], ["O", 0.1607, 0.2623, 0.8388], ["O", 0.6688, 0.1034, 0.7444], ["Ba", 0.1553, 0.452, 0.5295], ["Sc", 0.7882, 0.0287, 0.7171], ["Sc", 0.4437, 0.5719, 0.652], ["Sc", 0.6386, 0.0585, 0.5004], ["Sc", 0.6471, 0.1287, 0.9347], ["Sc", 0.7637, 0.1347, 0.8663], ["Sc", 0.8486, 0.4349, 0.7784], ["O", 0.1061, 0.2147, 0.6436], ["Ba", 0.4214, 0.3759, 0.719], ["O", 0.5386, 0.2097, 0.6162], ["Sc", 0.5076, 0.5398, 0.9413], ["O", 0.1293, 0.1143, 0.9785], ["O", 0.0837, 0.0191, 0.6064], ["O", 0.4226, 0.4174, 0.9748], ["O", 0.1105, 0.6085, 0.7481], ["Sc", 0.5755, 0.771, 0.9222], ["O", 0.7595, 0.3783, 0.8218], ["O", 0.8496, 0.3943, 0.4498], ["Sc", 0.9937, 0.6848, 0.6512]]}, "structure_after_r2scan": {"lattice_angstrom": [[13.113, 0.0, 0.0], [0.0, 13.113, 0.0], [0.0, 0.0, 37.896]], "sites_fractional": [["In", 0.995, 0.9845, 0.4394], ["In", 0.2004, 0.2174, 0.4373], ["In", 0.9671, 0.4741, 0.4275], ["In", 0.2509, 0.779, 0.4199], ["In", 0.466, 0.9478, 0.4323], ["In", 0.7582, 0.2659, 0.4317], ["In", 0.5466, 0.5676, 0.4216], ["In", 0.7614, 0.7788, 0.4385], ["Sb", 0.1213, 0.3694, 0.3907], ["Sb", 0.3698, 0.1232, 0.3986], ["Sb", 0.1122, 0.8943, 0.3838], ["Sb", 0.37, 0.6291, 0.3865], ["Sb", 0.6208, 0.3841, 0.3912], ["Sb", 0.8746, 0.1224, 0.3926], ["Sb", 0.6273, 0.878, 0.3881], ["Sb", 0.8691, 0.6356, 0.3922], ["In", 0.9948, 0.2432, 0.3471], ["In", 0.256, 0.0095, 0.3464], ["In", 0.9981, 0.7488, 0.3463], ["In", 0.2466, 0.4944, 0.3461], ["In", 0.4938, 0.248, 0.3491], ["In", 0.7527, 0.0062, 0.3465], ["In", 0.5041, 0.7528, 0.3451], ["In", 0.753, 0.5038, 0.3468], ["Sb", 0.125, 0.125, 0.3028], ["Sb", 0.375, 0.375, 0.3028], ["Sb", 0.125, 0.625, 0.3028], ["Sb", 0.375, 0.875, 0.3028], ["Sb", 0.625, 0.125, 0.3028], ["Sb", 0.875, 0.375, 0.3028], ["Sb", 0.625, 0.625, 0.3028], ["Sb", 0.875, 0.875, 0.3028], ["In", 0.0, 0.0, 0.2595], ["In", 0.25, 0.25, 0.2595], ["In", 0.0, 0.5, 0.2595], ["In", 0.25, 0.75, 0.2595], ["In", 0.5, 0.0, 0.2595], ["In", 0.75, 0.25, 0.2595], ["In", 0.5, 0.5, 0.2595], ["In", 0.75, 0.75, 0.2595], ["Sb", 0.125, 0.375, 0.2163], ["Sb", 0.375, 0.125, 0.2163], ["Sb", 0.125, 0.875, 0.2163], ["Sb", 0.375, 0.625, 0.2163], ["Sb", 0.625, 0.375, 0.2163], ["Sb", 0.875, 0.125, 0.2163], ["Sb", 0.625, 0.875, 0.2163], ["Sb", 0.875, 0.625, 0.2163], ["In", 0.0, 0.25, 0.173], ["In", 0.25, 0.0, 0.173], ["In", 0.0, 0.75, 0.173], ["In", 0.25, 0.5, 0.173], ["In", 0.5, 0.25, 0.173], ["In", 0.75, 0.0, 0.173], ["In", 0.5, 0.75, 0.173], ["In", 0.75, 0.5, 0.173], ["Sb", 0.125, 0.125, 0.1298], ["Sb", 0.375, 0.375, 0.1298], ["Sb", 0.125, 0.625, 0.1298], ["Sb", 0.375, 0.875, 0.1298], ["Sb", 0.625, 0.125, 0.1298], ["Sb", 0.875, 0.375, 0.1298], ["Sb", 0.625, 0.625, 0.1298], ["Sb", 0.875, 0.875, 0.1298], ["In", 0.0049, 0.9968, 0.0878], ["In", 0.2533, 0.2456, 0.0836], ["In", 0.0072, 0.4957, 0.0843], ["In", 0.2532, 0.7475, 0.0861], ["In", 0.494, 0.0039, 0.0834], ["In", 0.7539, 0.2453, 0.0879], ["In", 0.5026, 0.4955, 0.0878], ["In", 0.7538, 0.7465, 0.087], ["Sb", 0.1358, 0.3751, 0.0374], ["Sb", 0.3732, 0.1261, 0.0345], ["Sb", 0.1294, 0.8775, 0.0433], ["Sb", 0.3776, 0.6151, 0.0442], ["Sb", 0.6297, 0.3699, 0.0452], ["Sb", 0.8773, 0.1189, 0.0454], ["Sb", 0.6226, 0.8629, 0.0432], ["Sb", 0.8837, 0.6297, 0.0419], ["In", 0.0231, 0.2172, 0.0033], ["In", 0.2269, 0.0023, 0.9918], ["In", 0.9787, 0.7882, 0.0006], ["In", 0.2824, 0.4888, 0.9926], ["In", 0.4903, 0.2859, 0.997], ["In", 0.7685, 0.9745, 0.0059], ["In", 0.5442, 0.6925, 0.0053], ["In", 0.7485, 0.5022, 0.0046], ["O", 0.6971, 0.4888, 0.6858], ["Sc", 0.3515, 0.9489, 0.9041], ["O", 0.9751, 0.8559, 0.6387], ["Sc", 0.8075, 0.1902, 0.5106], ["O", 0.9058, 0.554, 0.8128], ["O", 0.774, 0.1692, 0.682], ["O", 0.9816, 0.1213, 0.5511], ["Sc", 0.8444, 0.2603, 0.6442], ["O", 0.9335, 0.2897, 0.7754], ["Ba", 0.4973, 0.5486, 0.5603], ["O", 0.7338, 0.7418, 0.8159], ["Sc", 0.8772, 0.4564, 0.8568], ["O", 0.8584, 0.4494, 0.5548], ["O", 0.1629, 0.4941, 0.8761], ["O", 0.2861, 0.7664, 0.7202], ["Ba", 0.1055, 0.5457, 0.8122], ["Sc", 0.7487, 0.8107, 0.6833], ["O", 0.9633, 0.2349, 0.9532], ["O", 0.9665, 0.747, 0.5172], ["O", 0.1452, 0.64, 0.524], ["O", 0.2629, 0.9058, 0.866], ["Sc", 0.0498, 0.6643, 0.4851], ["O", 0.3591, 0.8491, 0.4513], ["O", 0.3767, 0.0923, 0.8883], ["O", 0.5935, 0.4419, 0.9158], ["Sc", 0.2405, 0.7528, 0.671], ["O", 0.4837, 0.7108, 0.5207], ["O", 0.621, 0.0752, 0.8853], ["O", 0.9062, 0.1466, 0.616], ["Sc", 0.9328, 0.4954, 0.5977], ["Sc", 0.0704, 0.5127, 0.7142], ["O", 0.7465, 0.761, 0.6313], ["Sc", 0.6102, 0.5701, 0.724], ["O", 0.7479, 0.3228, 0.7528], ["Sc", 0.8754, 0.8755, 0.5068], ["Sc", 0.2409, 0.7672, 0.8468], ["O", 0.305, 0.6284, 0.6464], ["Sc", 0.6705, 0.2417, 0.7165], ["O", 0.2104, 0.4065, 0.6328], ["Sc", 0.1211, 0.861, 0.6153], ["Ba", 0.2435, 0.0851, 0.6356], ["O", 0.2352, 0.9297, 0.9427], ["O", 0.9233, 0.5079, 0.7327], ["O", 0.5216, 0.277, 0.8628], ["Ba", 0.0151, 0.2009, 0.7216], ["O", 0.5166, 0.7035, 0.8273], ["Sc", 0.5722, 0.3294, 0.6313], ["O", 0.713, 0.1568, 0.4688], ["Sc", 0.5219, 0.229, 0.5594], ["O", 0.0833, 0.1193, 0.4488], ["Sc", 0.0205, 0.2345, 0.8157], ["O", 0.5854, 0.6859, 0.7578], ["O", 0.1779, 0.2802, 0.9162], ["O", 0.9317, 0.6883, 0.5962], ["Sc", 0.8561, 0.8228, 0.6026], ["O", 0.9718, 0.9185, 0.8241], ["Sc", 0.1563, 0.7529, 0.7465], ["Sc", 0.7405, 0.3446, 0.566], ["O", 0.7668, 0.4073, 0.891], ["Sc", 0.0811, 0.3602, 0.656], ["O", 0.8357, 0.8768, 0.7259], ["Sc", 0.8464, 0.058, 0.5698], ["Sc", 0.6302, 0.3837, 0.8668], ["Ba", 0.6477, 0.0632, 0.6368], ["Ba", 0.6023, 0.8787, 0.84], ["O", 0.1284, 0.7069, 0.6186], ["O", 0.8935, 0.7258, 0.6878], ["O", 0.998, 0.3814, 0.8349], ["O", 0.7521, 0.332, 0.511], ["O", 0.8525, 0.5498, 0.6412], ["O", 0.719, 0.8156, 0.9115], ["Sc", 0.4793, 0.5962, 0.8613], ["O", 0.968, 0.3891, 0.9015], ["O", 0.4803, 0.7005, 0.9566], ["Sc", 0.0555, 0.1484, 0.5007], ["O", 0.0473, 0.868, 0.7483], ["Sc", 0.2559, 0.1986, 0.5355], ["Sc", 0.1058, 0.3559, 0.8758], ["O", 0.9205, 0.3434, 0.6789], ["O", 0.9774, 0.3463, 0.6103], ["O", 0.3291, 0.6477, 0.855], ["O", 0.9452, 0.2629, 0.5], ["O", 0.2962, 0.4998, 0.577], ["Sc", 0.9908, 0.9853, 0.7787], ["Ba", 0.3779, 0.3101, 0.9117], ["O", 0.615, 0.6793, 0.4491], ["Sc", 0.7299, 0.5319, 0.9191], ["Sc", 0.8566, 0.3266, 0.9281], ["O", 0.7344, 0.8029, 0.4942], ["Sc", 0.7007, 0.6138, 0.6468], ["O", 0.5217, 0.4779, 0.7598], ["O", 0.7606, 0.2118, 0.9108], ["O", 0.1762, 0.0717, 0.5308], ["O", 0.998, 0.5124, 0.4809], ["O", 0.818, 0.4555, 0.9581], ["Sc", 0.1109, 0.8363, 0.9206], ["Sc", 0.6284, 0.3998, 0.7836], ["O", 0.4702, 0.5528, 0.6985], ["Sc", 0.5791, 0.1356, 0.7823], ["O", 0.059, 0.5334, 0.6598], ["O", 0.2376, 0.8923, 0.6458], ["O", 0.8943, 0.1536, 0.8346], ["O", 0.5648, 0.2785, 0.681], ["O", 0.5321, 0.2089, 0.953], ["Sc", 0.2564, 0.5864, 0.8995], ["Ba", 0.2307, 0.0871, 0.8349], ["O", 0.7231, 0.0181, 0.9562], ["O", 0.3765, 0.273, 0.5559], ["O", 0.7795, 0.0241, 0.5206], ["O", 0.5555, 0.9274, 0.4775], ["O", 0.6724, 0.6861, 0.6924], ["Sc", 0.1903, 0.5553, 0.618], ["O", 0.6914, 0.9511, 0.6847], ["O", 0.2156, 0.5512, 0.9502], ["O", 0.1988, 0.7452, 0.7981], ["Sc", 0.8446, 0.4727, 0.6877], ["O", 0.9504, 0.0133, 0.6899], ["O", 0.486, 0.0589, 0.814], ["O", 0.5674, 0.5888, 0.6216], ["O", 0.8533, 0.584, 0.893], ["Ba", 0.8779, 0.7459, 0.8579], ["O", 0.7301, 0.3319, 0.6214], ["O", 0.7648, 0.1924, 0.562], ["O", 0.07, 0.5396, 0.5811], ["O", 0.4804, 0.8682, 0.8983], ["Sc", 0.501, 0.1281, 0.8605], ["O", 0.0548, 0.7466, 0.9564], ["O", 0.869, 0.8807, 0.9788], ["Sc", 0.8108, 0.1942, 0.7848], ["O", 0.8889, 0.8698, 0.4516], ["Ba", 0.8449, 0.6934, 0.7585], ["Sc", 0.039, 0.2097, 0.5957], ["O", 0.1331, 0.8424, 0.5624], ["O", 0.6875, 0.1596, 0.8175], ["O", 0.0745, 0.0932, 0.8843], ["Sc", 0.9631, 0.006, 0.8657], ["Sc", 0.3153, 0.3661, 0.598], ["O", 0.1619, 0.7269, 0.4595], ["O", 0.5894, 0.3663, 0.5685], ["O", 0.6386, 0.5842, 0.9764], ["Sc", 0.5806, 0.7757, 0.4901], ["O", 0.5848, 0.6337, 0.9001], ["Ba", 0.3991, 0.6629, 0.764], ["O", 0.8123, 0.9733, 0.614], ["O", 0.0959, 0.7471, 0.69], ["O", 0.719, 0.5264, 0.7677], ["Sc", 0.0897, 0.1696, 0.9286], ["Ba", 0.2879, 0.7788, 0.5128], ["O", 0.5763, 0.4956, 0.8342], ["Sc", 0.0551, 0.6975, 0.5632], ["Ba", 0.0175, 0.5561, 0.9371], ["Sc", 0.6357, 0.6348, 0.8029], ["O", 0.9735, 0.8914, 0.9046], ["O", 0.5508, 0.2682, 0.7605], ["O", 0.1893, 0.2553, 0.4923], ["Sc", 0.8175, 0.9174, 0.9266], ["O", 0.4348, 0.4084, 0.6309], ["O", 0.5523, 0.1136, 0.5285], ["Sc", 0.8811, 0.4038, 0.5012], ["O", 0.1217, 0.3741, 0.7076], ["O", 0.8791, 0.0791, 0.759], ["O", 0.3976, 0.5208, 0.9035], ["Sc", 0.9756, 0.8565, 0.7012], ["O", 0.8172, 0.0026, 0.8814], ["O", 0.9996, 0.9901, 0.4965], ["Sc", 0.9489, 0.0147, 0.6386], ["O", 0.9157, 0.9115, 0.5595], ["O", 0.0798, 0.1059, 0.7871], ["O", 0.1541, 0.7199, 0.8887], ["O", 0.178, 0.2622, 0.5738], ["Sc", 0.0623, 0.9765, 0.5486], ["O", 0.1589, 0.2643, 0.837], ["O", 0.6806, 0.1083, 0.7443], ["Ba", 0.1486, 0.4461, 0.5293], ["Sc", 0.7931, 0.025, 0.7158], ["Sc", 0.4409, 0.5564, 0.6495], ["Sc", 0.6411, 0.0435, 0.4971], ["Sc", 0.6478, 0.1315, 0.9328], ["Sc", 0.7623, 0.1343, 0.8643], ["Sc", 0.8523, 0.4336, 0.7787], ["O", 0.0999, 0.2052, 0.6469], ["Ba", 0.4248, 0.3675, 0.7183], ["O", 0.524, 0.1985, 0.6101], ["Sc", 0.5041, 0.5397, 0.9403], ["O", 0.1259, 0.1161, 0.9781], ["O", 0.0824, 0.0159, 0.6058], ["O", 0.419, 0.4181, 0.9739], ["O", 0.1402, 0.5982, 0.7483], ["Sc", 0.573, 0.7715, 0.9214], ["O", 0.759, 0.3854, 0.8219], ["O", 0.845, 0.3921, 0.4474], ["Sc", 0.9878, 0.676, 0.6499]]}, "definitions": "The barrier for holes is the channel's valence edge less the insulator's, and that for electrons is the insulator's conduction edge less the channel's. By our own rule, the glass's valence edge passes over one filled level for every 20 anions, which in oxides usually puts it 0.2 to 0.7 eV under the highest, and with nitrogen can put it further. Its conduction edge passes over up to as many empty levels that are spread over fewer than ten atoms.", "notes_on_the_results": {"caveats": ["The channel has next to no gap in this calculation, and any that the real one has would lower the barrier for electrons."]}, "run_times": ["r²SCAN and HSE06 on the channel's crystal in our DFT code (8 atoms): 59 s on 16 vCPUs (AMD EPYC).", "melt, quench and vibrations of the glass with PET-MAD, 6 runs (108 atoms): 1,109 to 1,247 s each on 4 vCPUs (Intel Xeon).", "r²SCAN relaxation of the glass in our DFT code, 6 runs (108 atoms): 198 to 375 s each on 16 vCPUs (AMD EPYC, Intel Xeon).", "levels of the glass in our DFT code, once with HSE06 and twice with dielectric-dependent PBE0, 6 runs (108 atoms): 497 to 1,147 s each on 16 vCPUs (Intel Xeon).", "melt and quench of the insulator on the channel with PET-MAD, 10 runs (280 atoms): 749 to 1,735 s each on 16 vCPUs (AMD EPYC, Intel Xeon).", "r²SCAN relaxation of the stack in our DFT code, 10 runs (280 atoms): 552 to 1,532 s each on 16 vCPUs (AMD EPYC, Intel Xeon)."]}